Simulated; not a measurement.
{"material": "amorphous In₄₀Ga₃₂Sn₂₈ oxide", "family": "amorphous oxide semiconductors", "design": {"base": "Ga", "second": "Sn", "second_percent": 28, "third": "In", "third_percent": 40, "fourth": null, "fourth_percent": 0}, "nominal_atomic_percent": {"Ga": 12.12, "In": 15.15, "O": 62.12, "Sn": 10.61}, "method": "One cell of this glass, which learned potentials quenched from the melt and DFT then relaxed. One cell's values scatter about the glass's. Springs kept the hot anions from pairing. So fast a quench leaves more disorder than a real glass has, and the composition may really crystallise or unmix. VASP then calculated the cells in r²SCAN+rVV10 at one k-point, without spin. A cell counts as relaxed if no force is over 0.15 eV/Å. A learned potential proposes how the ions follow a strain or a field, and directions in which it slides are pinned. That can leave one cell's modulus a fifth too high. The moduli are Voigt's averages, an upper bound. Neighbours are counted within 1.32 times the cation's usual distance to its three nearest anions, and their means are over the cations. The mean bond length averages each kind of bond's median. The formation energy is from the elements' crystals and molecules, whose runs had their own cutoff and k-meshes, with no correction. The electrons' responses are plain r²SCAN's. ε∞ is from our DFT code, by perturbation theory on a 3×3×3 mesh, with the cells as VASP had relaxed them. The ions' part of κ is VASP's, with Born charges from a finite field at one k-point. The spectrum is VASP's, of independent electrons on a 3×3×3 mesh, with the empty bands raised by HSE06's shift. Tauc's line is fitted where α is 30,000 to 200,000 per cm, and no gap is given where it ends well below the cells' lowest transitions. The index is at 633 nm, from our DFT code's ε∞, with that spectrum's dispersion.", "check_against_measurements": {"summary": "Against measurements on dense films and bulk glasses of oxides and oxynitrides, this method's mean error, and its root-mean-square error in a change, were: density 1% low and 5% (45 cases); Young's modulus 18% low and 21% (29 cases); index 1% high and 3% (34 cases); dielectric constant κ 3% low and 37% (76 cases); Tauc gap 13% low and 23% (31 cases, and 1 with no value). Over amorphous materials of all sorts, they were 1% high and 2% for 50 bond lengths, and 1% high and 13% for 53 coordination numbers. No formation energy or thermal conductivity was compared. Those cases had ε∞ from VASP's finite field at one k-point, so the index and κ with our DFT code's ε∞ haven't been compared with measurements.", "properties": {"density": {"bar": "met", "least_change_taken_as_resolved": "12%"}, "Young's modulus": {"bar": "missed, with an error in a change of 21% (23% among films), against a bar of 11% and 64% for predicting no change", "least_change_taken_as_resolved": "26%"}, "refractive index": {"bar": "missed, with an error in a change of 4.1% among films, against a bar of 3.5% and 19% for predicting no change", "least_change_taken_as_resolved": "7%"}, "dielectric constant κ": {"bar": "missed, with an error in a change of 37% (45% among films), against a bar of 15% and 90% for predicting no change", "least_change_taken_as_resolved": "57%"}, "mean bond length": {"bar": "missed, with an error in a change of 2.7% among films, against a bar of 2% and 22% for predicting no change", "least_change_taken_as_resolved": "4%"}, "mean coordination number": {"bar": "missed, with an error in a change of 13% (15% among films), against a bar of 10% and 69% for predicting no change", "least_change_taken_as_resolved": "17%"}}}, "atoms_in_the_cell": {"Ga": 12, "In": 16, "O": 64, "Sn": 11}, "density_g_per_cm3": 6.215, "youngs_modulus_gpa": 116.419, "mean_coordination": 5.282, "mean_bond_length_angstrom": 2.048, "formation_energy_ev_per_atom": -1.836, "static_dielectric_constant": 13.038, "refractive_index": 2.078, "bulk_modulus_gpa": 105.539, "shear_modulus_gpa": 44.227, "electronic_dielectric_constant": 4.11, "hse06_gap_between_levels_at_gamma_ev": 2.494, "failures": [], "structure_from_the_learned_potential": {"cubic_cell_side_angstrom": 11.015, "positions_angstrom": {"Ga": [[6.039, 0.562, 10.401], [4.398, 2.958, 4.681], [3.95, 9.089, 3.928], [7.741, 10.237, 5.228], [3.306, 5.82, 7.021], [1.563, 7.605, 5.433], [0.333, 4.871, 6.302], [4.709, 10.599, 6.822], [5.085, 6.223, 4.941], [3.033, 0.615, 9.481], [9.625, 1.333, 5.357], [3.887, 5.792, 10.077]], "In": [[6.707, 3.693, 10.75], [4.278, 9.073, 0.556], [9.568, 2.681, 2.249], [7.346, 5.069, 2.698], [7.494, 3.677, 5.536], [5.257, 3.185, 7.912], [7.544, 7.595, 10.935], [7.56, 9.212, 8.201], [1.372, 2.748, 3.524], [1.555, 7.234, 0.65], [8.882, 6.754, 5.287], [1.984, 10.936, 4.808], [10.516, 7.201, 8.291], [3.828, 1.073, 1.954], [9.588, 3.036, 8.39], [1.325, 3.116, 10.949]], "O": [[7.684, 5.474, 10.092], [5.607, 4.68, 1.378], [8.368, 2.451, 10.043], [2.734, 4.732, 0.065], [1.024, 8.772, 6.943], [10.572, 1.819, 3.901], [6.917, 5.643, 4.707], [5.683, 2.731, 5.943], [6.542, 10.295, 3.599], [4.493, 10.573, 10.105], [1.736, 0.598, 2.829], [7.789, 6.975, 1.932], [9.59, 10.654, 6.086], [5.809, 1.186, 1.114], [7.298, 4.163, 7.674], [9.144, 2.769, 6.362], [0.991, 4.501, 4.634], [7.948, 0.961, 4.647], [2.15, 6.167, 2.476], [6.583, 10.313, 6.726], [3.388, 3.951, 7.189], [4.383, 4.709, 3.966], [5.591, 2.215, 9.695], [8.172, 8.557, 4.46], [5.239, 5.843, 6.771], [11.011, 7.124, 4.577], [10.738, 6.452, 1.326], [9.469, 7.209, 10.149], [3.827, 7.039, 0.441], [4.134, 10.023, 2.363], [2.722, 2.191, 5.116], [8.451, 1.033, 1.611], [1.044, 0.698, 6.475], [5.299, 4.886, 9.37], [4.1, 9.134, 7.666], [7.591, 3.089, 3.398], [8.522, 4.185, 1.145], [2.949, 3.049, 2.171], [10.903, 1.665, 0.612], [3.885, 1.077, 7.668], [3.435, 6.759, 8.621], [2.506, 0.99, 0.303], [9.833, 5.705, 6.948], [1.679, 10.376, 8.992], [10.263, 10.12, 0.383], [10.173, 0.959, 8.823], [5.032, 1.739, 3.503], [10.742, 4.24, 9.879], [0.301, 3.884, 2.005], [9.656, 9.117, 8.328], [1.413, 6.226, 6.952], [7.817, 7.349, 7.092], [6.373, 8.985, 0.963], [7.56, 10.667, 9.878], [2.16, 2.247, 9.174], [2.069, 9.224, 0.784], [2.101, 8.944, 4.206], [9.308, 5.236, 3.799], [5.215, 7.722, 3.738], [0.478, 3.358, 7.292], [6.368, 7.796, 9.255], [4.029, 10.514, 5.132], [3.327, 6.887, 5.457], [1.122, 7.55, 9.608]], "Sn": [[0.179, 5.662, 3.157], [9.61, 5.402, 10.996], [6.707, 6.04, 8.192], [6.894, 8.508, 2.863], [2.171, 2.335, 7.162], [0.956, 10.877, 1.025], [3.675, 4.912, 1.99], [9.215, 0.676, 10.665], [2.433, 8.542, 8.445], [6.869, 1.181, 2.902], [10.934, 10.496, 7.688]]}}, "structure_relaxed_by_dft": {"cubic_cell_side_angstrom": 11.016, "positions_angstrom": {"Ga": [[6.042, 0.555, 10.4], [4.393, 2.958, 4.687], [3.945, 9.091, 3.925], [7.736, 10.24, 5.225], [3.309, 5.827, 7.025], [1.56, 7.613, 5.434], [0.333, 4.87, 6.301], [4.708, 10.604, 6.825], [5.092, 6.225, 4.943], [3.038, 0.618, 9.48], [9.633, 1.328, 5.362], [3.896, 5.789, 10.083]], "In": [[6.709, 3.684, 10.756], [4.278, 9.071, 0.553], [9.563, 2.679, 2.249], [7.346, 5.07, 2.701], [7.504, 3.674, 5.542], [5.26, 3.189, 7.912], [7.548, 7.602, 10.936], [7.564, 9.214, 8.203], [1.372, 2.746, 3.52], [1.553, 7.22, 0.646], [8.879, 6.757, 5.288], [1.983, 10.948, 4.812], [10.514, 7.199, 8.297], [3.827, 1.075, 1.955], [9.594, 3.037, 8.397], [1.324, 3.121, 10.948]], "O": [[7.681, 5.476, 10.1], [5.608, 4.686, 1.377], [8.375, 2.458, 10.05], [2.726, 4.734, 0.072], [1.032, 8.784, 6.951], [10.574, 1.822, 3.898], [6.928, 5.648, 4.712], [5.69, 2.738, 5.948], [6.54, 10.297, 3.595], [4.499, 10.562, 10.096], [1.729, 0.596, 2.824], [7.783, 6.973, 1.933], [9.589, 10.64, 6.089], [5.814, 1.209, 1.109], [7.312, 4.167, 7.677], [9.149, 2.763, 6.372], [1.001, 4.505, 4.629], [7.947, 0.972, 4.65], [2.145, 6.167, 2.477], [6.583, 10.314, 6.731], [3.391, 3.952, 7.171], [4.385, 4.713, 3.964], [5.594, 2.208, 9.686], [8.174, 8.552, 4.454], [5.247, 5.848, 6.781], [11.002, 7.126, 4.577], [10.731, 6.456, 1.33], [9.472, 7.215, 10.155], [3.844, 7.032, 0.459], [4.134, 10.027, 2.354], [2.714, 2.184, 5.12], [8.453, 1.02, 1.611], [1.034, 0.708, 6.481], [5.303, 4.875, 9.369], [4.09, 9.13, 7.661], [7.584, 3.091, 3.395], [8.522, 4.186, 1.148], [2.958, 3.055, 2.181], [10.911, 1.666, 0.609], [3.884, 1.086, 7.673], [3.435, 6.765, 8.631], [2.512, 0.984, 0.299], [9.825, 5.702, 6.949], [1.673, 10.382, 9.0], [10.276, 10.116, 0.363], [10.176, 0.96, 8.826], [5.032, 1.732, 3.508], [10.748, 4.248, 9.881], [0.298, 3.884, 2.003], [9.661, 9.116, 8.335], [1.41, 6.236, 6.951], [7.821, 7.359, 7.094], [6.382, 8.993, 0.961], [7.572, 10.667, 9.875], [2.155, 2.259, 9.179], [2.071, 9.212, 0.763], [2.086, 8.957, 4.205], [9.313, 5.225, 3.805], [5.222, 7.721, 3.727], [0.477, 3.363, 7.302], [6.363, 7.799, 9.26], [4.026, 10.522, 5.13], [3.333, 6.899, 5.449], [1.118, 7.536, 9.618]], "Sn": [[0.176, 5.662, 3.154], [9.607, 5.403, 11.0], [6.716, 6.044, 8.197], [6.895, 8.512, 2.86], [2.168, 2.34, 7.168], [0.964, 10.872, 1.018], [3.676, 4.917, 1.992], [9.221, 0.68, 10.668], [2.429, 8.546, 8.465], [6.869, 1.182, 2.902], [10.936, 10.497, 7.691]]}}, "run_times": ["r²SCAN response to a field in our DFT code, 4 runs (100 to 103 atoms): 30 to 34 s each on one H100."]}